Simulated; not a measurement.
{"formula": "C18H28Cl4N4O10S2Zn", "space_group": "P-1", "property": "band gap", "method": {"name": "HSE06, without phonons or spin–orbit coupling, but for the values that name the coupling", "program": "dft"}, "notes": ["Coordinates of k are in the reciprocal axes of the conventional cell."], "values": {"band_gap_eV": 4.42, "gap_type": "direct", "valence_top_at": "zone-boundary point k = (−0.5, 0.5, 0.5)", "conduction_bottom_at": "zone-boundary point k = (−0.5, 0.5, 0.5)", "least_direct_gap_eV": 4.42, "band_gap_with_spin_orbit_eV": 4.42}, "structure": {"cell": {"a": 7.912, "b": 9.174, "c": 9.801, "alpha": 88.05, "beta": 96.67, "gamma": 108.41}, "sites": [["N", "2i", 0.3102, 0.2811, 0.7056], ["N", "2i", 0.3164, 0.7156, 1.0015], ["H", "2i", 0.1065, 0.7215, 0.1026], ["H", "2i", 0.1219, 0.3961, 0.7188], ["H", "2i", 0.2136, 0.4138, 0.5589], ["H", "2i", 0.1813, 0.517, 0.103], ["H", "2i", 0.3461, 0.5165, 0.7039], ["H", "2i", 0.303, 0.0822, 0.8083], ["H", "2i", 0.2474, 0.4847, 0.943], ["H", "2i", 0.4096, 0.5398, 0.089], ["H", "2i", 0.4353, 0.2835, 0.529], ["H", "2i", 0.4445, 0.2619, 0.0809], ["H", "2i", 0.4949, 0.9073, 0.9177], ["H", "2i", 0.4207, 0.6191, 0.3279], ["H", "2i", 0.499, 0.1759, 0.6687], ["H", "2i", 0.3768, 0.7571, 0.7988], ["Zn", "1a", 0, 0, 0], ["C", "2i", 0.0513, 0.1168, 0.3992], ["C", "2i", 0.0874, 0.8894, 0.5219], ["C", "2i", 0.1404, 0.0073, 0.4255], ["C", "2i", 0.2063, 0.787, 0.0363], ["C", "2i", 0.2426, 0.4094, 0.6704], ["C", "2i", 0.2368, 0.171, 0.7919], ["C", "2i", 0.2872, 0.5553, 0.036], ["C", "2i", 0.4657, 0.2799, 0.6403], ["C", "2i", 0.4432, 0.7836, 0.9033], ["O", "2i", -0.0121, 0.3344, 0.235], ["O", "2i", 0.1039, 0.1646, 0.8518], ["O", "2i", 0.1385, 0.1702, 0.1485], ["O", "2i", 0.2144, 0.9203, 0.9991], ["O", "2i", 0.2967, 0.3578, 0.3249], ["S", "2i", 0.1232, 0.2593, 0.2655], ["Cl", "2i", 0.1939, 0.7515, 0.5321], ["Cl", "2i", 0.3239, 0.0174, 0.3433]], "relaxed_in": "r²SCAN+rVV10", "starting_structure": "a measured one from the Crystallography Open Database"}, "ground_state": {"method": "r²SCAN+rVV10", "program": "dft", "energy_above_hull_meV_per_atom": 275, "band_gap_eV": 3.63, "magnetic_order": "none"}, "notes_on_the_results": {"notes": ["The valence bands are as high at the zone-boundary point k = (0.5, −0.5, 0), to within 0.01 eV.", "Spin–orbit coupling doesn't change the gap in r²SCAN on this structure, and so is taken not to change HSE06's.", "The remaining notes are on the crystal's structure and ground state.", "Its volume ends 6% smaller than in the measured structure from which it began. The calculation leaves out thermal and zero-point expansion."], "on_the_method": {"known_error": "In our tests on crystals other than halides to which it gave 4 to 6 eV, HSE06 missed 14 measured band gaps by 0.4 eV on average, nearly always too narrow, and 28 edges of absorption by as much, either way."}}, "run_times": {"this_property": ["HSE06 single point with band energies (67 atoms, 12 k-points, bands at 6 k-points): 34 s on 32 vCPUs (AMD EPYC).", "r²SCAN single point, 2 runs (67 atoms): 10 s (18 k-points) and 21 s (60 k-points) on 16 vCPUs (AMD EPYC).", "r²SCAN single point with band energies, 2 runs (67 atoms, 18 k-points): 24 s (bands at 45 k-points) and 37 s (bands at 96 k-points) on 16 vCPUs (AMD EPYC).", "r²SCAN+SOC single point with band energies (67 atoms, 18 k-points, with a search for the band edges over many further k-points): 49 s on 16 vCPUs (AMD EPYC).", "Together these used 56 vCPU-minutes.", "Of these, the runs added for a study of the band edges with spin–orbit coupling (methods run: r²SCAN, r²SCAN+SOC) used 38 vCPU-minutes.", "A calculation may also rest on runs that weren't added for it."]}}